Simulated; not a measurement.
{"what": "Modifying a surface, as before an etch: added HF, on bare monoclinic ZrO₂(-111)", "coverage": "14 HF molecules in the cell, which is 10.5 per nm², or 14/3 for each (1×1) cell of the unreconstructed face", "series": "The coverage changes, through 1, 2, 4, 7, 9 and 14 in the cell.", "method": "Plane-wave PAW DFT in our DFT code, with a smooth cutoff centred on 570 eV, a Γ-centred 2×2 mesh, a dipole correction, and Gaussian smearing of 0.02 eV, extrapolated to zero. Slabs and gases were relaxed in r²SCAN+rVV10. RPBE, rev-vdW-DF2 and HSE06 are single points on the r²SCAN+rVV10 structures and lattice, and of those only rev-vdW-DF2 has dispersion. The cell keeps the untreated lattice, so a modified layer can be strained. Energies have no zero-point, thermal or spin–orbit terms, and none is a barrier. Each slab's energy had a search for lower electronic states, spin-polarised ones included (a lighter one in HSE06). Each gas is the lowest of a few shapes, in each functional's own lowest spin, which needn't be the measured ground state.", "starting_surface": "Zr₃₆O₇₂, over 133.1 Å². The slab was cut from the bulk crystal, with 3 trilayers, of which the lowest is held. Its back is bare and relaxed.", "search": "Basin hopping with short anneals, on the learned potentials PET-MAD-XS and PET-MAD-S (1.6), which have no spin, tried 12,247 structures, with the added atoms on the surface, in its bonds and beneath it. From the lowest, 400 more were tried on another learned potential. The lowest structures on like materials and with other added elements were also tried here, first on a learned potential. The surface's own atoms could move, but none was added or lost. A structure didn't count if a molecule had come off (but for a hydride that hydrogen bonds hold), if two like added atoms had bonded, if one lay among the held atoms, or if it stood over 6 Å above the starting top. DFT calculated 20 of them and relaxed 17, with PET-MAD-S choosing the optimiser's steps. The lowest in this cell needn't be the real surface's form, nor one that it can reach.", "known_errors": "This surface's values haven't been checked against measurements. On elemental metals, r²SCAN+rVV10 overbound 14 measured adatoms by a mean 12% of their bonds (0.41 eV), and RPBE erred by 5%. Against nine measured enthalpies of reactions among main-group gases, the bare electronic energies were off by a mean 2% (0.16 eV) in r²SCAN+rVV10, 8% in RPBE, 5% in rev-vdW-DF2 and 2% in HSE06. Against four of tungsten's fluorides, which also lack spin–orbit coupling, r²SCAN+rVV10 overbound by a mean 7% (0.9 eV). Removal energies haven't been checked against measurements, and aren't etch rates. They can jump by several eV between coverages, with how well the hole heals. Of about 1,600 whose remaining atoms another calculation also reached, a fifth were over 10% lower with the rest in its lowest known form. RPBE's removal energies can be far below the others'. In one test each on Si, TiN and HfO₂, relaxing the slabs in RPBE at its own volume raised them by 1, 5 and 19% (up to 0.65 eV), which closed under a fifth of that difference. A second search, twice as hard and from another seed, ended over 0.05 eV a cell above or below the first in 3 of 78 plain overlayers, and in 33 of 76 rebuilt layers. Those 33 differed by a median 3% of the mean reaction energy (0.04 eV), and four by over 10%. On the same structures and one k-point, VASP differed from our DFT code by a mean 0.7% in both 173 reaction energies (0.01 eV) and 100 removal energies (0.03 eV). Lower structures can still have been missed. A rebuilt layer's shift of levels depends on the structure that its search ended in, which all the methods share. In 76 such layers a second search moved it by a mean 22% (0.24 eV) in r²SCAN+rVV10, and by up to 2 eV, with a change of sign. It moved 78 plain overlayers' shifts by a mean 4%, and seven of those by 0.05 to 0.5 eV.", "lowest_structure_in_r²SCAN+rVV10": "Back bonds broken in the cell: 14. Added atoms that lie beneath a neighbour, other than H on N, O or a halogen: 1. Atoms other than H, N, O, S and halogens that lie over 1.2 Å from the starting places that they best match: 1 Zr (up to 3.2 Å; 1 lifted by over 1.5 Å, and at most 2.4). Still whole: 0 of the 14 HF. New bonds among the surface's own atoms: 1 Zr–O. Formed, and still on the surface: 5 H₂O (4 bonded to an atom of the surface).", "reaction_energies_eV (negative is downhill)": [{"reaction": "HF(g) → HF(surface, split or whole)", "mean_from_the_starting_surface": {"r²SCAN+rVV10": -1.54, "RPBE": -0.95, "rev-vdW-DF2": -1.34, "HSE06": -1.28}, "methods_on_its_sign": "they agree", "mean_from_9_to_14_in_the_cell": {"r²SCAN+rVV10": -0.99, "RPBE": -0.49, "rev-vdW-DF2": -0.83, "HSE06": -0.71}}], "taking_off_an_atom": {"about": "The energy to take one atom of the surface into the gas, alone or with ligands from within 5 Å. PET-MAD-S ranked up to 12 unlike atoms that have enough within that reach, mostly with only their own and the nearest others, and DFT relaxed what the easiest of those left behind. That had no further search, so each value is an upper bound on its reaction's energy in this cell. A lone atom was taken from a modified site. Bonds and moves are net changes, since a like atom can drop into the hole. Only these products were tried.", "from_this_surface": [{"leaves_as": "ZrF₄(g)", "its_unpaired_electrons_in_r²SCAN+rVV10": 0, "energy_eV": {"r²SCAN+rVV10": 3.05, "RPBE": 1.48, "rev-vdW-DF2": 2.55, "HSE06": 2.31}, "methods_on_the_sign": "they agree", "bonds_cut": {"Zr–F": 2, "Zr–O": 1}, "its_ligands": "It had 4 of its 4 ligands already.", "atoms_tried": 4, "largest_move_of_the_rest_Å": 1.02}, {"leaves_as": "H₂O(g)", "its_unpaired_electrons_in_r²SCAN+rVV10": 0, "energy_eV": {"r²SCAN+rVV10": 0.99, "RPBE": 0.56, "rev-vdW-DF2": 0.93, "HSE06": 0.8}, "methods_on_the_sign": "they agree", "its_ligands": "It had 2 of its 2 ligands already.", "atoms_tried": 12, "largest_move_of_the_rest_Å": 0.73}]}, "the_modified_layer": {"about": "All in r²SCAN+rVV10, as means over each group. For the surface's own atoms, two numbers are the values before and after the modification. Bonds are judged by distance. A back bond joins two of the starting surface's atoms, other than H and terminal groups, and counts as broken once it's 25% longer or another atom has gone into it. ICOHP (more negative for a stronger covalent bond, and not a bond energy) and the bond order ICOBI come from our DFT code's own, still provisional projection, and compare only between bonds of the same elements. Bader's charges are left out where their basins are in doubt. Löwdin's depend on the projection, and show only trends.", "added_atoms": [{"atoms": "6 F, bonded to 1 Zr", "height_over_those_Å": 1.3, "Bader_charge_e": -0.74, "Löwdin_charge_e": -0.49, "F–Zr": {"length_Å": 1.99, "range_Å": [1.91, 2.09], "ICOHP_eV": -5.48, "ICOBI": 0.66}}, {"atoms": "4 F, bonded to 3 Zr", "height_over_those_Å": 0.3, "Bader_charge_e": -0.79, "Löwdin_charge_e": -0.47, "F–Zr": {"length_Å": 2.261, "range_Å": [2.13, 2.52], "ICOHP_eV": -2.6, "ICOBI": 0.26}}, {"atoms": "3 F, bonded to 2 Zr", "height_over_those_Å": 1.14, "Bader_charge_e": -0.77, "Löwdin_charge_e": -0.49, "F–Zr": {"length_Å": 2.158, "range_Å": [2.12, 2.2], "ICOHP_eV": -3.39, "ICOBI": 0.36}}, {"atoms": "1 F, bonded to 2 Zr, with at least one of those over 0.6 Å above it", "height_over_those_Å": 0.6, "Bader_charge_e": -0.78, "Löwdin_charge_e": -0.5, "F–Zr": {"length_Å": 2.183, "range_Å": [2.08, 2.28], "ICOHP_eV": -3.33, "ICOBI": 0.36}}, {"atoms": "14 H, bonded to 1 O", "height_over_those_Å": 0.34, "Bader_charge_e": 0.64, "Löwdin_charge_e": 0.42, "H–O": {"length_Å": 0.976, "ICOHP_eV": -9.23, "ICOBI": 0.74}}], "lowest_and_highest_added_atom_over_the_starting_top_Å": [-1.97, 3.32], "mean_distance_to_the_nearest_like_added_atom_Å": {"H": 1.82, "F": 2.73}, "the_surface's_atoms": [{"atoms": "4 O, bonded to 1 H of the added atoms", "rise_Å": 0.07, "Bader_charge_e": [-1.29, -1.3], "change_of_Löwdin_charge_e": 0.01, "back_bonds_an_atom": {"before": 2.8, "kept": 2.0, "broken": 0.8}, "kept_back_bonds": {"to": "Zr", "length_Å": [2.087, 2.133], "ICOHP_eV": [-4.98, -4.2], "ICOBI": [0.69, 0.53]}}, {"atoms": "2 O, bonded to 2 H of the added atoms", "rise_Å": 1.03, "Bader_charge_e": [-1.29, -1.25], "change_of_Löwdin_charge_e": 0.09, "back_bonds_an_atom": {"before": 2.5, "kept": 0.5, "broken": 2.0, "new": {"Zr": 0.5}}, "kept_back_bonds": {"to": "Zr", "length_Å": [2.113, 2.272], "ICOHP_eV": [-4.88, -3.04], "ICOBI": [0.709, 0.381]}}, {"atoms": "3 lifted O, bonded to 2 H of the added atoms", "rise_Å": 2.29, "Bader_charge_e": [-1.29, -1.22], "change_of_Löwdin_charge_e": 0.05, "back_bonds_an_atom": {"before": 2.7, "kept": 0.7, "broken": 2.0}, "kept_back_bonds": {"to": "Zr", "length_Å": [2.129, 2.288], "ICOHP_eV": [-4.32, -2.99], "ICOBI": [0.564, 0.371]}}, {"atoms": "4 Zr, bonded to 1 F of the added atoms", "rise_Å": -0.07, "Bader_charge_e": [2.65, 2.71], "change_of_Löwdin_charge_e": 0.06, "back_bonds_an_atom": {"before": 6.8, "kept": 6.2, "broken": 0.5, "new": {"O": 0.2}}, "kept_back_bonds": {"to": "O", "length_Å": [2.187, 2.17], "ICOHP_eV": [-3.84, -3.91], "ICOBI": [0.504, 0.502]}}, {"atoms": "4 Zr, bonded to 2 F of the added atoms", "rise_Å": 0.04, "Bader_charge_e": [2.65, 2.72], "change_of_Löwdin_charge_e": 0.01, "back_bonds_an_atom": {"before": 6.0, "kept": 5.0, "broken": 1.0}, "kept_back_bonds": {"to": "O", "length_Å": [2.132, 2.115], "ICOHP_eV": [-4.37, -4.47], "ICOBI": [0.602, 0.576]}}, {"atoms": "3 Zr, bonded to 3 F of the added atoms", "rise_Å": 0.07, "Bader_charge_e": [2.65, 2.76], "change_of_Löwdin_charge_e": 0.09, "back_bonds_an_atom": {"before": 6.0, "kept": 5.0, "broken": 1.0}, "kept_back_bonds": {"to": "O", "length_Å": [2.147, 2.155], "ICOHP_eV": [-4.26, -4.13], "ICOBI": [0.579, 0.533]}}, {"atoms": "1 lifted Zr, bonded to 5 F of the added atoms", "rise_Å": 2.44, "Bader_charge_e": [2.65, 2.8], "change_of_Löwdin_charge_e": 0.24, "back_bonds_an_atom": {"before": 6.0, "kept": 1.0, "broken": 5.0}, "kept_back_bonds": {"to": "O", "length_Å": [2.281, 2.14], "ICOHP_eV": [-3.3, -3.98], "ICOBI": [0.457, 0.522]}}], "broken_back_bonds_in_the_cell": 14, "held_by_hydrogen_bonds_alone": {"H₂O": 1}}, "levels_eV": {"about": "The edges are the highest filled and lowest empty levels on the mesh, from the vacuum over the top face. The whole slab's are often states of its untreated back. They are a thin slab's, which may be surface states, and aren't the bulk's ionisation energy or electron affinity.", "edges": {"r²SCAN+rVV10": {"before": {"whole_slab": [-6.85, -2.73]}, "after": {"whole_slab": [-7.04, -2.98]}}, "HSE06": {"before": {"whole_slab": [-7.54, -2.34]}, "after": {"whole_slab": [-7.82, -2.64]}}}, "rise_of_the_vacuum_level_over_the_held_atoms'_potential": {"r²SCAN+rVV10": 0.18, "RPBE": 0.21, "rev-vdW-DF2": 0.11, "HSE06": 0.27}}, "other_structures": {"others_that_r²SCAN+rVV10_relaxed_to_within_0.01_to_0.2_eV_a_cell": 5, "some_with_other_sites_or_bonds (which needn't be the next lowest)": [{"r²SCAN+rVV10_energy_above_this_one_eV_a_cell": 0.14, "added_atoms": "14 H bonded to 1 O; 5 F bonded to 2 Zr; 4 F bonded to 1 Zr; 4 F bonded to 3 Zr; 1 F bonded to 2 Zr, with at least one of those over 0.6 Å above it. Broken bonds of the surface's own: 14. New ones: 1."}, {"r²SCAN+rVV10_energy_above_this_one_eV_a_cell": 2.49, "added_atoms": "12 H bonded to 1 O; 9 F bonded to 1 Zr; 3 F bonded to 2 Zr; 2 F bonded to 1 H; 2 H bonded to 1 F. Broken bonds of the surface's own: 0."}]}, "structure": {"about": "Relaxed in r²SCAN+rVV10, in Cartesian Å, and without its 45 deepest atoms.", "cell": [[11.97, 0.0, 0.0], [-4.981, 11.115, 0.0], [0.0, 0.0, 28.0]], "added": ["H -1.43 8.80 14.13", "F 2.98 4.78 13.77", "F 5.76 5.51 13.29", "H -1.07 8.24 12.71", "H -0.92 10.51 12.66", "H 3.69 0.90 12.38", "H 0.15 4.20 12.30", "H -3.04 8.69 12.29", "F 4.02 7.39 12.22", "H -0.86 5.36 12.13", "H 8.58 0.82 11.89", "F 4.59 3.42 11.82", "F -0.79 6.98 11.77", "H 7.83 7.66 11.73", "F 10.39 0.19 11.56", "H 7.21 0.16 11.50", "F 2.00 5.62 11.49", "H -0.02 1.67 11.48", "H 3.88 8.61 11.20", "F 8.95 3.08 11.07", "F -3.05 11.01 10.98", "F 7.03 6.35 10.88", "F 1.07 10.07 10.81", "H 6.17 7.99 10.27", "F 5.78 1.42 9.77", "F 0.17 5.16 9.66", "F 9.92 1.58 9.51", "H 5.27 6.52 8.84"], "others": ["O -1.49 9.00 13.19", "Zr 4.10 5.42 12.35", "O 4.34 0.21 12.17", "O -0.77 4.38 12.08", "O -3.77 8.56 11.65", "O 7.71 0.99 11.49", "O 0.29 2.37 10.88", "O 3.70 9.33 10.55", "O 4.12 5.34 10.21", "O -2.25 5.47 10.15", "O -1.56 9.09 10.14", "O 3.38 1.75 10.10", "Zr -1.28 3.61 9.97", "Zr -0.75 10.94 9.94", "O 6.34 8.85 9.84", "Zr -1.12 7.14 9.72", "Zr 5.18 10.58 9.68", "Zr 4.51 3.39 9.65", "O 6.60 3.79 9.64", "O 0.92 7.57 9.61", "Zr -3.62 9.49 9.57", "Zr 7.78 2.10 9.51", "Zr 2.22 5.87 9.44", "Zr 7.85 5.47 9.26", "Zr 1.47 1.67 9.25", "O 0.13 0.08 9.24", "Zr 2.12 9.17 9.16", "O -3.19 7.50 8.91", "O 8.11 0.04 8.91", "O 2.50 3.83 8.90", "O 8.95 3.64 8.63", "O 3.23 7.42 8.62", "O -2.37 10.99 8.59", "O -0.15 2.88 8.38", "O 0.40 10.17 8.37", "O 6.08 6.32 8.35", "O -1.08 6.68 7.67", "O 4.59 2.96 7.65", "O 5.13 10.26 7.62", "O 7.31 1.99 7.35", "O -4.01 9.36 7.29", "O 1.66 5.70 7.29", "O 8.10 5.60 7.12", "O 1.80 1.88 7.11", "O 2.42 9.32 7.05", "Zr -2.84 7.57 6.79", "Zr 2.80 3.85 6.77", "Zr 8.47 0.15 6.76", "O 4.09 5.44 6.61", "O 9.76 1.74 6.60", "O -1.56 9.14 6.56", "Zr 2.97 7.30 6.49", "Zr 8.62 3.58 6.49", "Zr -2.72 10.98 6.49", "Zr -0.27 2.32 6.34", "Zr 0.37 9.73 6.29", "Zr 6.05 5.99 6.26", "O -1.40 4.18 6.23", "O 4.25 0.48 6.22", "O 4.94 7.85 6.20", "Zr -0.11 5.80 6.08", "Zr 6.21 9.47 6.07", "Zr 5.54 2.07 6.07"]}, "second_code": {"method": "r²SCAN+rVV10 single points on the same structures, in our DFT code and in VASP (600 eV), in eV. Both use one k-point, so they compare the codes and aren't converged values.", "HF(g) → HF(surface, split or whole)": {"our DFT code": -1.54, "VASP": -1.53}, "taking off ZrF₄(g)": {"our DFT code": 3.04, "VASP": 3.04}}, "run_times": ["r²SCAN+rVV10 relaxation of the starting surface in our DFT code, with other functionals' single points (108 atoms): 527 s on 16 vCPUs (AMD EPYC).", "r²SCAN+rVV10 relaxations of a gas in our DFT code, with other functionals' single points, 3 runs (2 to 5 atoms): 324 to 1,851 s each on 8 vCPUs (AMD EPYC, Intel Xeon).", "relaxations with the treatment undone, on the learned potential PET-MAD-S (1.6): 48 s on 16 vCPUs (AMD EPYC 9755).", "HSE06 single points in our DFT code, from r²SCAN+rVV10's states (108 atoms): 49 s on one H200.", "basin hopping on the learned potentials PET-MAD-XS and PET-MAD-S (1.6), 2 runs (136 atoms): 4,033 to 4,271 s each on 16 vCPUs (AMD EPYC).", "relaxations with a learned potential, and not DFT, 6 runs (136 atoms): 2 to 41 s each on one shared H100.", "r²SCAN+rVV10 relaxations of a coverage's candidates in our DFT code, with other functionals' single points (136 atoms): 4,237 s on 16 vCPUs (AMD EPYC).", "r²SCAN+rVV10 relaxations of the surfaces that products leave behind, in our DFT code, with other functionals' single points (133 atoms): 2,664 s on 16 vCPUs (AMD EPYC).", "HSE06 single points in our DFT code, from r²SCAN+rVV10's states (136 atoms): 123 s on one H100.", "single point with r²SCAN+rVV10 in our DFT code, 3 runs (108 to 136 atoms): 100 to 146 s each on 16 vCPUs (AMD EPYC)."]}